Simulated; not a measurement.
{"formula": "BiFeO3", "space_group": "R3c", "property": "relaxed structure and ground state", "method": {"name": "LAK", "program": "VASP 6.6.1", "in_general": "The crystal is relaxed with density functional theory in VASP, a plane-wave PAW code, using LAK, a meta-GGA functional, with spin. DFT starts from a learned potential's guess (PET-MAD or PET-OMat) where that lies near the starting structure, and from the starting structure too where the guess goes far. A few collinear magnetic orders are tried wherever a moment survives, and the relaxation keeps the starting symmetry unless such an order lowers it. All this is at 0 K, for perfectly ordered crystals, without zero-point energy, spin–orbit coupling, a Hubbard U or long-range dispersion forces. VASP gives the energies, forces and stresses, and our own optimiser moves the atoms and the cell, with the stress corrected for the finite cutoff.", "caveats": ["Spin–orbit coupling, which is left out, may narrow this gap. In our tests on 266 insulators with bismuth, pooled over methods from PBE and r²SCAN to hybrids and G₀W₀, it took 0.45 eV off the gap in the median, and up to 1.7."]}, "values": {"volume_Å3_per_atom": 13.06, "density_g_per_cm3": 7.96, "formation_energy_eV_per_atom": -1.555, "band_gap_eV": 2.32, "least_direct_gap_eV": 2.36, "magnetic_order": "antiferromagnetic", "net_spin_moment_μB_per_formula_unit": 0.0, "largest_atomic_spin_moment_μB": 3.85}, "structure": {"cell": {"a": 5.652, "c": 14.162}, "sites": [["Bi", "6a", 0, 0, 0], ["Fe", "6a", 0, 0, 0.2191], ["O", "18b", 0.1165, 0.3507, 0.2809]], "relaxed_in": "LAK", "starting_structure": "a measured one from the Crystallography Open Database", "before_relaxation": {"space_group": "R3c", "cell": {"a": 5.579, "c": 13.869}, "sites": [["Bi", "6a", 0, 0, 0], ["Fe", "6a", 0, 0, 0.2202], ["O", "18b", 0.1136, 0.3514, 0.2852]]}}, "measured": ["Measured at 298 K: a = 5.579 Å and c = 13.869 Å (Palewicz et al., Acta Crystallographica B, 2007; COD 2102909). The relaxed volume is 4.8% larger. In the measured cell, the relaxed fractional coordinates put every atom within 0.04 Å of its measured place."], "notes_on_the_results": {"notes": ["Relaxed BiFeO₃: space group R3c, 10 atoms in the primitive cell, 13.06 Å³ per atom, 7.96 g/cm³", "Neighbours: Bi has 6 O (3 at 2.26 and 3 at 2.60 Å). Fe has 6 O (3 at 1.95 and 3 at 2.17 Å) [FeO₆ octahedron, uneven bonds, angles 78 to 102°]. O has 2 Fe at 1.95 and 2.17 Å and 2 Bi at 2.26 and 2.60 Å. The shortest Bi–Fe distance is 3.10 Å.", "Formation energy: −1.555 eV per atom, from rhombohedral Bi (space group R-3m), ferromagnetic bcc Fe (space group Im-3m) and O₂ molecules.", "Magnetism: antiferromagnetic, with no net moment. Spins are opposed in all of the Fe–Fe pairs at 4.03 Å and in none at 5.65 Å. The spins form alternating (001) layers, 2.4 Å apart. The pairs that O bridges at over 140° are Fe–O–Fe at 4.03 Å (155°), all opposed. The moments within atomic spheres, whose radii are about 0.4 of each atom's shortest bond and so grow with it, are Fe ±3.85, O ±0.08 μB.", "This is the lowest state found from seven collinear starts. On the structure relaxed from parallel spins, rougher runs with fewer k-points give the states these energies in meV per Fe, by the share of Fe–Fe pairs that are opposed: this order (all at 4.05 Å and none at 5.67 Å), −218; 2/3 at 4.05 Å and 2/3 at 5.67 Å, −153; half at 4.05 Å and 2/3 at 5.67 Å, −123; half at 4.05 Å and none at 5.67 Å, −113; parallel, 0. With each relaxed and with the full k-points, this state lies 231 meV per Fe below parallel spins. The list leaves out further states, from −80 up.", "Band gap (LAK): 2.32 eV, indirect, from a point near k = (0.11, 0.17, 0.78) to the zone-boundary point k = (0, 0, 1.5). The least direct gap is 2.36 eV, at a point near k = (0.02, 0.01, 1.36). Spin–orbit coupling, which is left out, may narrow this gap. In our tests on 266 insulators with bismuth, pooled over methods from PBE and r²SCAN to hybrids and G₀W₀, it took 0.45 eV off the gap in the median, and up to 1.7. Here k is in the reciprocal axes of the conventional cell."]}, "run_times": {"this_calculation": ["VASP, LAK single point, 8 runs (light settings): from 69 s (10 atoms, 50 k-points) to 15 min (20 atoms, 32 k-points, spin-polarised) on 4 vCPUs (Intel Xeon), summing to 43 min.", "VASP, LAK single point, 3 runs (spin-polarised): from 3.4 min (10 atoms, 196 k-points) to 7.7 min (20 atoms, 32 k-points, light settings) on 16 vCPUs, summing to 15 min.", "The learned potential PET-OMat, finite-difference Hessian to precondition DFT's relaxation, 2 runs (10 atoms): 9 to 10 s each on 4 vCPUs (AMD EPYC).", "VASP, LAK relaxation, 2 runs (10 atoms, 50 k-points, spin-polarised, 4 steps): 5.3 to 7.8 min each on 16 vCPUs.", "VASP, LAK single point with band energies (10 atoms, 196 k-points, bands at 196 k-points, spin-polarised): 18 min on 16 vCPUs (AMD EPYC).", "Together these used 15 vCPU-hours."]}}